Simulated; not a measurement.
{"formula": "Li4MnFe3O8", "space_group": "C2/m", "property": "altermagnetism and spin splitting", "method": {"name": "r²SCAN+U (U = 1.7 eV on Mn and 2.5 eV on Fe)", "program": "dft", "known_error": "Its classing of a given order agreed with a second analysis for all 137 antiferromagnets in our tests, so it is as sure as the calculated order and structure."}, "notes": ["The remaining notes are on the crystal's structure and ground state.", "In our tests on oxides, the gap in r²SCAN with a U missed measured ones by 0.5 eV on average, and was about as often too wide as too narrow.", "r²SCAN+U can choose the wrong magnetic order, or give one to a crystal that really has none."], "values": {"is_altermagnet": false, "largest_spin_moment_within_a_sphere_μB": 3.98}, "structure": {"cell": {"a": 10.353, "b": 5.839, "c": 5.858, "beta": 124.31}, "sites": [["Li", "2a", 0, 0, 0], ["Li", "2b", 0, 0.5, 0], ["Li", "4f", 0.25, 0.25, 0.5], ["Mn", "2c", 0, 0, 0.5], ["Fe", "2d", 0, 0.5, 0.5], ["Fe", "4e", 0.25, 0.25, 0], ["O", "4i", 0.2577, 0, 0.7735], ["O", "4i", 0.2603, 0, 0.2517], ["O", "8j", 0.0078, 0.2401, 0.7386]], "relaxed_in": "r²SCAN+U (U = 1.7 eV on Mn and 2.5 eV on Fe)", "starting_structure": "a calculated one from the Materials Project"}, "ground_state": {"method": "r²SCAN+U", "program": "dft", "energy_above_hull_meV_per_atom": 33, "magnetic_order": "antiferromagnetic"}, "notes_on_the_results": {"notes": ["In the calculated order, spins are opposed in all of the Fe1–Mn pairs at 2.92 Å and in none of the Fe2–Fe2 pairs at 2.92 Å. An element's sites are numbered as they come in the structure. The real crystal's pattern can be another.", "It isn't an altermagnet, since a translation takes one spin's atoms to the other's, which makes the two spins' bands the same at every k-point. None of the orders that were searched is one."]}}